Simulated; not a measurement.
{"formula": "Ag2SiS3", "space_group": "P2_1/c", "property": "vacancy", "of": {"defect": "Si vacancy", "charge": 0}, "method": {"name": "r²SCAN supercell, relaxed in a fixed cell", "program": "dft", "known_error": "In 25 pure metals the vacancy's energy was 0.3 eV from the measured one on average and up to 1.1 eV off, and five vacancies other than O's in compounds with a gap were 0.2 to 1.1 eV too low; no alloy or metallic compound was checked, and of magnetic compounds only two oxides, whose O vacancies were 0.3 and 0.9 eV too high."}, "notes": ["Only the neutral defect was calculated, though in a crystal with a gap a charged one may cost less.", "The remaining notes are on the crystal's structure and ground state.", "r²SCAN puts Cu's and Ag's filled d levels too high, so such a compound's gap is typically 0.6 to 1.1 eV too narrow, and can close."], "caution": "The crystal's structure or ground state is in some doubt; see the notes after the results.", "values": {"formation_energy_with_its_atom_put_in_its_element_eV": null, "element_as": null, "change_of_net_moment_muB": null}, "structure": {"cell": {"a": 6.64, "b": 6.655, "c": 13.234, "beta": 118.14}, "sites": [["Ag", "4e", 0.0109, 0.1094, 0.3932], ["Ag", "4e", 0.2572, 0.5299, 0.7519], ["Si", "4e", 0.3441, 0.6547, 0.4992], ["S", "4e", 0.0582, 0.7493, 0.3481], ["S", "4e", 0.3483, 0.1704, 0.0204], ["S", "4e", 0.3896, 0.7024, 0.1494]], "relaxed_in": "r²SCAN", "starting_structure": "a calculated one from the Materials Project"}, "ground_state": {"method": "r²SCAN", "program": "dft", "energy_above_hull_meV_per_atom": 3, "magnetic_order": "none"}, "notes_on_the_results": {"notes": ["Its energy isn't settled. Of the 71 atoms over 5.0 Å away, it moves 1 by more than the 0.5 Å that is allowed. The largest such move is Ag's 0.69 Å, so the supercell may be too small for it, or the crystal unstable. In a supercell of 96 atoms that repeats every 13.3 Å, the calculation gave 3.52 eV for the vacancy, against Si (space group Fd-3m). A lone vacancy's energy in this crystal may be very different, so nothing here counts as a value. A learned potential (PET-OMat) gave DFT its first guess. Six further starting structures for DFT had a new bond or two between the vacancy's anions. Those gave no clearly lower form.", "The remaining notes are on the crystal's structure and ground state.", "Learned potentials relaxed some other structures of this formula and put them higher, and DFT didn't calculate them, so one may still be lower."]}, "run_times": {"this_property": ["The learned potential PET-OMat, relaxations of a supercell with a vacancy (95 atoms, 1 defect position): 3.5 min on 16 vCPUs (AMD EPYC).", "r²SCAN relaxation in a fixed cell, 17 runs (4 k-points): from 63 s (95 atoms, 6 steps) to 3.4 min (95 atoms, 21 steps) on 16 vCPUs (AMD EPYC), summing to 38 min.", "r²SCAN single point, 35 runs (95 atoms): from 43 s (4 k-points) to 79 s (4 k-points, spin-polarised) on 16 vCPUs (AMD EPYC), summing to 37 min.", "r²SCAN single point, 2 runs (24 atoms): 14 s (16 k-points) and 21 s (32 k-points) on 4 vCPUs (AMD EPYC).", "Together these used 21 vCPU-hours.", "Its runs, timed or not, include those on the perfect crystal, but not any shared ones behind its element's energy."]}}